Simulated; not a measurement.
{"formula": "Mn2Co", "space_group": "Cmcm", "property": "magnetic ground state among collinear orders", "method": {"name": "r²SCAN", "program": "dft", "known_error": "On metals of V to Ni other than oxides and halides in our tests, it told rightly whether a magnet has a net moment or is an antiferromagnet in 82 of 96, made strong magnets' net moments 14% too large on average, and gave moments to 13 of 22 that have no magnetic order. Its competing phases and elements may have used any of our builds. Put on one zero, their energies agreed within 0.13 meV per atom in nine of ten, but about one magnetic run in fifty ended in another state."}, "notes": ["The moments are spins alone, and a site's is that within a sphere whose radius is about 0.4 of its atom's shortest bond.", "A label such as Mn1 counts that element's sites, in the structure's order.", "r²SCAN puts the magnetic metals Cr, Fe and Co too low in energy beside many of their compounds, so one that has been made can seem unstable, most of all where that element is among its competing phases.", "Plain r²SCAN's moments in the antiferromagnetic metals that we tested were about right where the measured ones are large, but 1 to 2 μB too high where those are about 2 μB or less. Plain r²SCAN also gives moments, small or large, to many metals that have no magnetic order.", "r²SCAN's large moments on Mn made several metals' volumes over 5% too large in our tests."], "caution": "Some of these results are doubtful; see the notes after them.", "structure": {"cell": {"a": 2.982, "b": 12.168, "c": 4.101}, "sites": [["Mn", "4c", 0, 0.0771, 0.25], ["Mn", "4c", 0, 0.7488, 0.25], ["Co", "4c", 0, 0.4132, 0.25]], "relaxed_in": "r²SCAN", "starting_structure": "a calculated one from the Alexandria database"}, "values": {"magnetic_order": "antiferromagnetic", "kind_of_order_is_decided_in_this_method": true, "net_moment_μB_per_formula_unit": 0.0, "site_moments_μB": {"Mn1": [3.32, -3.32], "Mn2": [3.33, -3.33], "Co": [1.62, -1.62]}, "list_of_orders": [{"order": "the ground state's order (spins opposed in none of the Co–Mn2 pairs at 2.43 Å, none of the Co–Mn1 pairs at 2.55 Å and all of the Mn2–Mn2 pairs at 2.61 Å)", "energy_meV_per_magnetic_atom": -148}, {"order": "spins opposed in half of the Co–Mn2 pairs at 2.43 Å, none of the Co–Mn1 pairs at 2.55 Å and all of the Mn2–Mn2 pairs at 2.61 Å", "energy_meV_per_magnetic_atom": -63}, {"order": "spins opposed in none of the Co–Mn2 pairs at 2.43 Å, all of the Co–Mn1 pairs at 2.55 Å and all of the Mn2–Mn2 pairs at 2.61 Å", "energy_meV_per_magnetic_atom": -39}, {"order": "parallel spins", "energy_meV_per_magnetic_atom": 0}, {"order": "spins opposed in all of the Co–Mn2 pairs at 2.43 Å, none of the Co–Mn1 pairs at 2.55 Å and none of the Mn2–Mn2 pairs at 2.61 Å", "energy_meV_per_magnetic_atom": 5.3}]}, "ground_state": {"method": "r²SCAN", "program": "dft", "energy_above_hull_meV_per_atom": 63}, "notes_on_the_results": {"notes": ["By their coarse meshes of k-points, the list's energies can be several meV off.", "The crystal's relaxation moved far from the starting structure.", "The crystal lies 63 meV per atom above another structure of this formula, one from our own calculations in space group I4/mmm.", "Spins are parallel out to 2.50 Å, and opposed in all of the Mn2–Mn2 pairs at 2.54 Å and in none of the Co–Mn1 pairs at 2.54 Å.", "This is the lowest state found from 51 collinear starts. The list's distances and energies, per Mn or Co atom, are from rougher runs with fewer k-points, on the structure relaxed from parallel spins. With the two compared states relaxed and with the full k-points, this state lies 194 meV per Mn or Co atom below parallel spins. The list leaves out further states, from −39 up."]}}